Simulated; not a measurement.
{"formula": "NaBa3US6", "space_group": "R-3c", "property": "relaxed structure and formation energy", "method": {"name": "r²SCAN+rVV10", "program": "dft", "known_error": "On compounds of Pa to Cm in our tests, with or without rVV10, it missed over 50 measured formation enthalpies by 0.07 to 0.08 eV per atom and 147 volumes by 2.2% on average. Its competing phases and elements may have used any of our builds. Put on one zero, their energies agreed within 0.13 meV per atom in nine of ten, but about one magnetic run in fifty ended in another state."}, "notes": ["A learned potential took the relaxation's first steps, and DFT finished it. No distortion of lower symmetry was looked for, except any that an order of spins or orbitals brings, so the crystal may be unstable against one.", "The values with spin–orbit coupling rest on a further run, with no atom moved and the spins started along c. All the others leave it out. With Pa to Cm we haven't tested the coupling's effect on the formation energy against measurement, and it can differ much between functionals and between programs.", "The hull is built from a list of measured and predicted phases of these elements, in the same method. Most of those were relaxed by a learned potential and then loosely by DFT, which in a few left the potential's cell as it was.", "In our tests the cohesive energies of Th to Cm missed by up to 1 eV per atom.", "The formation energy is relative to bcc Na, bcc Ba, α-U and orthorhombic S₈.", "Our list of phases has no other structure of this formula, so none was compared.", "A partly filled 5f shell has several states in r²SCAN, and a calculation can end in one that is up to 0.1 eV per atom above the lowest, with another gap and another ranking of the magnetic orders.", "The moments on uranium are the spins alone, without the orbital moment, which opposes the spin and is usually as large or larger. The real moments on uranium, and their order, may be quite different, or they may vanish.", "Uranium has no stable isotope, so this crystal is radioactive.", "With spin–orbit coupling a gap in r²SCAN+rVV10 is usually too narrow, so it needn't be nearer the real one than the gap without.", "r²SCAN+rVV10 can choose the wrong magnetic order, or give one to a crystal that really has none."], "values": {"formation_energy_eV_per_atom": -2.152, "energy_above_hull_meV_per_atom": 0, "cohesive_energy_eV_per_atom": 5.09, "band_gap_eV": 1.5, "gap_is_direct": true, "least_direct_gap_eV": 1.5, "density_g_per_cm3": 4.69, "volume_Å3_per_atom": 27.85, "magnetic_order": "antiferromagnetic", "kind_of_order_is_decided_in_this_method": true, "net_moment_μB_per_formula_unit": 0.0, "formation_energy_with_spin_orbit_eV_per_atom": -2.162, "band_gap_with_spin_orbit_eV": 1.26, "dimensions_of_bonding": 3, "is_polar": false, "nearest_neighbours_Å": {"U–S": 2.62, "Na–S": 2.95, "Ba–S": 3.18}, "neighbours": {"Na": "6 S at 2.95 Å [distorted NaS₆ trigonal prism]", "Ba": "8 S at 3.18 to 3.41 Å", "U": "6 S at 2.62 Å [US₆ octahedron]", "S": "1 U at 2.62 Å, 1 Na at 2.95 Å and 4 Ba at 3.18 to 3.41 Å"}, "shortest_distances_of_other_pairs_Å": {"Na–U": 3.58}, "lowest_mixture_of_other_formulas": [{"formula": "Ba4US6", "space_group": "R-3c", "share_of_atoms": 0.5, "formation_energy_eV_per_atom": -2.307, "structure_is_by_analogy": true}, {"formula": "Na3US4", "space_group": "P2/c", "share_of_atoms": 0.242, "formation_energy_eV_per_atom": -1.58, "structure_is_from": "Alexandria"}, {"formula": "Ba2US6", "space_group": "P4_2/nmc", "share_of_atoms": 0.136, "formation_energy_eV_per_atom": -1.781, "structure_is_from": "the Materials Project"}, {"formula": "BaS", "space_group": "Fm-3m", "share_of_atoms": 0.121, "formation_energy_eV_per_atom": -2.448, "structure_is_from": "the Materials Project"}], "energy_above_that_mixture_meV_per_atom": -76}, "structure": {"cell": {"a": 12.177, "c": 14.316}, "sites": [["Na", "6a", 0, 0, 0.25], ["Ba", "18e", 0.371, 0, 0.25], ["U", "6b", 0, 0, 0], ["S", "36f", 0.026, 0.186, 0.3932]], "relaxed_in": "r²SCAN+rVV10", "before_relaxation": {"source": "a guess, made by putting other elements into another crystal's structure, and relaxing or resizing it with learned potentials", "space_group": "R-3c", "cell": {"a": 12.293, "c": 14.5}, "sites": [["Na", "6a", 0, 0, 0.25], ["Ba", "18e", 0.3691, 0, 0.25], ["U", "6b", 0, 0, 0], ["S", "36f", 0.0253, 0.1851, 0.3945]]}}, "notes_on_the_results": {"notes": ["Through its 6 S, Na shares faces with 2 U, edges with 9 Ba, and corners with 6 Ba. Through its 8 S, Ba shares faces with 4 Ba and 2 U, edges with 3 Na and 4 Ba, and corners with 2 Na, 4 Ba and 2 U. Through its 6 S, U shares faces with 2 Na and 6 Ba, and corners with 6 Ba.", "The relaxed crystal is itself among the listed phases, one built by analogy with a form of Ba₃AgUS₆.", "The spins lie 7.2 Å or more apart and hardly couple, so they would be paramagnetic at all but the lowest temperatures.", "The band gap is direct, at the zone-boundary point k = (0.5, 0.5, 0). r²SCAN puts the filled 5f levels of uranium too high and the empty ones too low, so the real gap may be much wider than r²SCAN's. Here k is in the reciprocal axes of the conventional cell."]}, "run_times": {"relaxation_and_ground_state": ["The learned potential PET-OMat, first guess at the structure, which DFT may not use (22 atoms): 6 s on 4 vCPUs (AMD EPYC).", "r²SCAN+rVV10 single point, 8 runs (spin-polarised): from 6 s (22 atoms, 3×3×3 k-mesh) to 37 s (44 atoms, 8 k-points, light settings) on 16 vCPUs, summing to 3.0 min.", "r²SCAN+rVV10 single point, 2 runs (22 atoms, light settings): 16 s (3×3×3 k-mesh) and 21 s (16 k-points, spin-polarised) on 4 vCPUs (Intel Xeon).", "r²SCAN+rVV10 relaxation (22 atoms, 3×3×3 k-mesh, spin-polarised, 5 steps): 64 s on 16 vCPUs (AMD EPYC).", "r²SCAN+rVV10 single point with band energies, 3 runs (22 atoms, spin-polarised): from 20 s (3×3×3 k-mesh, bands at 11 k-points) to 60 s (80 k-points, bands at 35 k-points) on 16 vCPUs (Intel Xeon), summing to 2.1 min.", "r²SCAN+rVV10+SOC single point with band energies, 2 runs (22 atoms, 3×3×3 k-mesh): 56 s (with a search for the band edges over many further k-points) and 60 s (bands at 11 k-points) on 16 vCPUs (Intel Xeon).", "Together these used 2.2 vCPU-hours."]}}